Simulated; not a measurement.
{"formula": "Sr3PdAu2", "space_group": "Cmmm", "property": "plasma frequency and Fermi velocity", "method": {"name": "r²SCAN", "program": "The DFT code and BoltzTraP2 26.3.1", "known_error": "In our tests on 28 metals, its plasma frequencies missed the measured ones by 13% in the median and were mostly too high, most of all in the magnets Fe and FeSn, at 1.7 and 2.6 times the measured."}, "notes": ["BoltzTraP2 interpolated the bands from 735 irreducible k-points. The sums over the Fermi surface are at 300 K, without spin–orbit coupling. The plasma frequency is Drude's, unscreened. All electrons are taken to have one mean free path λ, which isn't calculated. Correlations that make electrons heavier are left out."], "values": {"plasma_frequency_eV": 4.74, "rms_fermi_velocity_1e5_m_per_s": 6.59, "resistivity_times_mean_free_path_1e-16_ohm_m2": 15.5, "lowest_plasma_frequency_eV": 4.56, "highest_plasma_frequency_eV": 4.95, "resistivity_times_mean_free_path_along_best_axis_1e-16_ohm_m2": 14.4, "resistivity_times_mean_free_path_along_worst_axis_1e-16_ohm_m2": 16.3}, "structure": {"cell": {"a": 5.339, "b": 16.008, "c": 7.538}, "sites": [["Sr", "4k", 0, 0, 0.2476], ["Sr", "8n", 0, 0.3319, 0.2462], ["Pd", "4i", 0, 0.1678, 0], ["Au", "2b", 0.5, 0, 0], ["Au", "2c", 0.5, 0, 0.5], ["Au", "4j", 0, 0.166, 0.5]], "relaxed_in": "r²SCAN", "starting_structure": "a calculated one from the Alexandria database"}, "ground_state": {"method": "r²SCAN", "program": "dft", "energy_above_hull_meV_per_atom": 66, "magnetic_order": "none"}, "notes_on_the_results": {"notes": ["The plasma frequency is 4.95 eV along c, 4.70 along b and 4.56 along a, with a root mean square of 4.74. On their own k-mesh, these sums have 0.53 states per eV and atom at the Fermi level.", "The resistivity times λ is 14.4 × 10⁻¹⁶ Ω m² along c, 15.9 along b and 16.3 along a, with a harmonic mean of 15.5."]}, "run_times": {"this_property": ["r²SCAN single point with band energies, 7 runs (12 atoms, 144 k-points): from 12 s (bands at 116 k-points) to 59 s (bands at 735 k-points) on 16 vCPUs, summing to 3.2 min.", "BoltzTraP2, band interpolation and Boltzmann transport, 4 runs (12 atoms, 6 bands): from 6 s (50 irreducible k-points) to 12 s (735 irreducible k-points) on 4 vCPUs (AMD EPYC), summing to 31 s.", "Together these used 54 vCPU-minutes."]}}